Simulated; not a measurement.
{"formula": "Rb2BaP2O6", "space_group": "C2/m", "property": "relaxed structure and formation energy", "method": {"name": "r²SCAN", "program": "dft", "known_error": "On oxides and halides in our tests, it missed measured formation enthalpies by 0.07 eV per atom and volumes by 1% on average. Its competing phases and elements may have used any of our builds. Put on one zero, their energies agreed within 0.13 meV per atom in nine of ten, but about one magnetic run in fifty ended in another state."}, "notes": ["A learned potential took the relaxation's first steps, and DFT finished it. No distortion of lower symmetry was looked for, except any that an order of spins or orbitals brings, so the crystal may be unstable against one.", "The hull is built from a list of measured and predicted phases of these elements, in the same method. Most of those were relaxed by a learned potential and then loosely by DFT, which in a few left the potential's cell as it was.", "A label such as O1 counts that element's sites, in the structure's order.", "The formation energy is relative to bcc Rb, bcc Ba, black P (measured enthalpies usually start from red P or else from white P, which lies higher) and O₂ molecules.", "Our list of phases has no other structure of this formula, so none was compared.", "The gap in r²SCAN is typically 20 to 30% too narrow, by our tests."], "structure": {"cell": {"a": 10.731, "b": 6.114, "c": 7.239, "beta": 123.43}, "sites": [["Rb", "4i", 0.213, 0, 0.6946], ["Ba", "2a", 0, 0, 0], ["P", "4i", 0.4636, 0, 0.3257], ["O", "4i", 0.2924, 0, 0.1853], ["O", "8j", 0.0284, 0.2916, 0.2908]], "relaxed_in": "r²SCAN", "before_relaxation": {"source": "a calculated one from the Alexandria database", "space_group": "C2/m", "cell": {"a": 10.832, "b": 6.178, "c": 7.34, "beta": 122.68}, "sites": [["Rb", "4i", 0.2127, 0, 0.6869], ["Ba", "2a", 0, 0, 0], ["P", "4i", 0.4618, 0, 0.3261], ["O", "4i", 0.2922, 0, 0.1936], ["O", "8j", 0.0252, 0.2919, 0.2883]]}}, "values": {"formation_energy_eV_per_atom": -2.601, "energy_above_hull_meV_per_atom": 31, "cohesive_energy_eV_per_atom": 5.09, "band_gap_eV": 5.16, "gap_is_direct": false, "least_direct_gap_eV": 5.54, "density_g_per_cm3": 3.91, "volume_Å3_per_atom": 18.02, "magnetic_order": "none", "dimensions_of_bonding": 3, "is_polar": false, "nearest_neighbours_Å": {"P–O": 1.53, "Ba–O": 2.65, "Rb–O": 3.0}, "neighbours": {"Rb": "9 O at 3.00 to 3.19 Å", "Ba": "6 O at 2.65 Å [BaO₆ octahedron, angles 85 to 95°]", "P": "3 O (1 at 1.53 and 2 at 1.54 Å) and 1 P at 2.19 Å", "O1": "1 P at 1.53 Å, 1 Ba at 2.65 Å and 3 Rb (1 at 3.16 and 2 at 3.19 Å)", "O2": "1 P at 1.54 Å, 1 Ba at 2.65 Å and 3 Rb (1 at 3.00, 1 at 3.04 and 1 at 3.19 Å)"}, "shortest_distances_of_other_pairs_Å": {"Rb–P": 3.55, "Rb–Rb": 3.83, "Rb–Ba": 3.96}, "lowest_mixture_of_other_formulas": [{"formula": "RbBaPO4", "space_group": "Pnma", "share_of_atoms": 0.636, "formation_energy_eV_per_atom": -2.884, "structure_is_from": "the Materials Project"}, {"formula": "Rb5P3O10", "space_group": "C2/c", "share_of_atoms": 0.292, "formation_energy_eV_per_atom": -2.433, "structure_is_by_analogy": true}, {"formula": "RbP11", "space_group": "P2_1/m", "share_of_atoms": 0.039, "formation_energy_eV_per_atom": -0.176, "structure_is_from": "the Materials Project"}, {"formula": "RbPO3", "space_group": "P2_1/c", "share_of_atoms": 0.033, "formation_energy_eV_per_atom": -2.446, "structure_is_from": "the Materials Project"}], "energy_above_that_mixture_meV_per_atom": 31}, "notes_on_the_results": {"notes": ["Through its 6 O, Ba shares corners with 6 P. Through its 3 O, P shares corners with 3 Ba. That count leaves out Rb.", "No moments survive from a start with parallel spins.", "The band gap is indirect, from the zone-boundary point k = (0, 0, 0.5) to Γ. The least direct gap lies at a point near k = (0.19, 0, −0.23). Here k is in the reciprocal axes of the conventional cell."]}, "run_times": {"relaxation_and_ground_state": ["The learned potential PET-MAD, first guess at the structure, which DFT may not use (11 atoms): 12 s on 4 vCPUs (AMD EPYC).", "r²SCAN single point, 2 runs (11 atoms): 14 s (48 k-points, spin-polarised) and 21 s (180 k-points) on 4 vCPUs (Intel Xeon).", "r²SCAN relaxation (11 atoms, 48 k-points, 6 steps): 19 s on 4 vCPUs (Intel Xeon).", "r²SCAN single point with band energies (11 atoms, 48 k-points, bands at 107 k-points): 8 s on 16 vCPUs (Intel Xeon).", "r²SCAN single point with band energies (11 atoms, 48 k-points, bands at 31 k-points): 18 s on 4 vCPUs (Intel Xeon).", "Together these used 7.7 vCPU-minutes."]}}